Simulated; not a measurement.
{"property": "core-level binding energies and their shifts (XPS)", "surface": "amorphous Si₂N₂O with 1.7 NH₂, 3.4 OH and 3.4 NH per nm²", "species": "Hhfac (hexafluoroacetylacetone (enol)), adsorbed whole. 1 of its O is bonded to 1 Si of the surface; 1 of its C is bonded to 1 N of the surface. It donates 1 hydrogen bond.", "structure_from": "r²SCAN+rVV10 in our DFT code relaxed it, after a search with a learned potential. It's the lowest structure found in which the adsorbate stays whole, but the search also met a lower product of a reaction. In that functional it lies at -0.86 eV from the clean slab and the free adsorbate.", "slab": "The slab was cut from a glass that learned NEP potentials quenched from the melt, and that r²SCAN+rVV10 relaxed to zero stress. Its lower part is held, and the cut bonds there are capped with H. The learned PET-MAD-S 1.6 annealed both the glass and the slab's top, and r²SCAN+rVV10 then chose among several forms. Here its cell has 38 N, 20 O, 35 Si, 26 H, 5 C and 6 F in all, on 1.18 nm², which makes 0.85 of the added species per nm². This is one patch of 1.2 nm² of one glass, whose sites differ from each other and from other patches'. Its top has tetrahedra that share an edge, which may be unusually reactive. The clean face is metastable, as a rearranged form of a slab of 115 atoms lies about 2.6 eV lower in r²SCAN+rVV10.", "definition": "A binding energy is the energy that takes one electron out of that atom's core shell, with the other electrons relaxed and the nuclei held, as in the main line of an X-ray photoelectron spectrum (XPS). It counts from the clean face's vacuum level, with the substrate's own lines held where they are on the clean face, as spectra are aligned in practice. A measured spectrum counts from the sample's Fermi level, and so lies several eV lower, so it's the distances between the lines here, the substrate's included, that compare with one. A shift is this line less the other, so that a positive one is a higher binding energy. Its initial-state part is the change in the depth of the shell's Kohn–Sham level without a hole, and its final-state part is the rest, which is negative where the hole is better screened. Satellites, multiplets and vibrations are left out.", "method": "Plane-wave PAW DFT in VASP 6.6.1, in r²SCAN, HSE06 and PBEsol, all on that one structure, with a cutoff of 450 eV, real-space projectors, Gaussian smearing of 0.05 eV, the Γ point, and the Coulomb kernel cut off across the vacuum. The PAW files are N_GW, O, Si_GW, H, C and F. Each energy is the difference of two self-consistent total energies, with and without the hole (ΔSCF). The hole is spherical and has no spin, and the rest of the core is frozen. The runs have no spin. The electron leaves the slab. Our own classical correction turns the thin slab, with a hole in every cell, into a thick solid with one hole. It treats the hole as a charge in a layered dielectric (after Komsa and Pasquarello, Phys. Rev. Lett. 110, 095505, 2013), whose permittivity is the slab's own answer to a field in r²SCAN. With a hole the bands' fillings are held, with few or no empty bands, so VASP's warnings of too few bands and of their order are expected. The energy is minimised until a step gains under 3 meV, or for at most 16 steps (twice, if those still gain over 30), in PBEsol from the ground state's orbitals, and then in each other functional from the last one's. That aims at the state which grows out of the ground state, though where the hole pulls an empty level down, electrons can drift into it. Charges are Bader's, from critic2, and count the hole's own. They're only a rough guide to a shift, since a hole makes its atom's basin swell, and the border between two atoms of one element moves easily. So a species' gain of Bader electrons overstates what the hole draws from the slab, most of all where its atom is bonded to the surface. A bond here is a distance within about 0.4 Å of the sum of two covalent radii.", "scale": "The calculation gives only differences, so each functional is made to match one measured line of each element, which no shift depends on: O 1s at 539.9 eV in H2O gas (as given by Ozaki et al., 2016); C 1s at 290.84 eV in CH4 gas (as given by Wang and Chong, 2025); F 1s at 694.31 eV in HF gas (as given by Beach, 1985); Si 2p3/2 at 107.1 eV in SiH4 gas (our estimate from the 107.3 eV that Ozaki et al., 2016 give for Si 2p, which we take for the doublet's centre); N 1s at 405.52 eV in NH3 gas (as given by Jana and Herbert, 2023).", "known_errors": "Our lab check was on OH, water and small molecules on oxides, half of them on TiO₂. r²SCAN missed 14 measured shifts between two lines of one element in one sample by 0.30 eV on average, or 11% of their mean size (HSE06 by 0.31 eV and PBEsol by 0.29 eV), and by 1.1 at most, and had the right sign in 14 of the 14 of 0.2 eV or more. It missed 4 distances between lines of unlike elements by 0.34 eV on average, or 0.16% (HSE06 by 0.26 eV and PBEsol by 0.53 eV), and by 0.5 at most. That met our own marks. It had no case like this one, with such a species on this sort of substrate, so these values' errors may be larger. On the molecules by which we chose the PAW files, r²SCAN's shifts differed on average from those of all-electron PySCF, whose whole core relaxes, by 0.03 eV for O (2%; 8 molecules; 0.05 eV in the final-state part alone), 0.05 eV for C (1%; 10 molecules; 0.03 eV in the final-state part alone), 0.03 eV for F (3%; 8 molecules; 0.01 eV in the final-state part alone), 0.18 eV for Si (7%; 6 molecules; 0.11 eV in the final-state part alone) and 0.04 eV for N (1%; 8 molecules; 0.02 eV in the final-state part alone). In tests on a few insulators and semiconductors, a line moved by 0.03 eV on average and 0.16 at most with the holes twice as far apart, at the same coverage (21 holes, in PBEsol); by 0.03 eV on average and 0.10 at most with a thicker slab (9 holes, in PBEsol); by 0.01 eV on average and 0.08 at most with a finer k-mesh (15 holes, in PBEsol); by 0.03 eV on average and 0.13 at most with a cutoff of 600 eV and exact projectors (9 holes, in r²SCAN). Between our thin slabs of one compound, the distance of the substrate's own lines from each other varies by up to about 0.4 eV (0.7 in SrTiO₃). No shift of a surface species from a free molecule was checked against measurements, and such a one also has the error of the face's vacuum level. The lines are for this coverage, and include the field of the species in the other cells. In three PBEsol tests outside metals, a quarter of the coverage moved a line by 0.14 to 0.37 eV, or 14 to 27% of the species' change to the vacuum level. A line also depends on its structure: bonds 0.02 Å shorter moved one molecule's Hf 4f by 0.22 eV.", "substrate": {"about": "Its own lines are of a hole on one atom near the clean slab's middle, which is only 5 Å under its outermost atoms, moved by their initial-state shifts to the mean of that element's atoms there.", "binding_energy_eV": {"Si 2p3/2": {"r²SCAN": 106.66, "HSE06": 106.7, "PBEsol": 106.46}, "N 1s": {"r²SCAN": 402.2, "HSE06": 402.26, "PBEsol": 402.29}, "O 1s": {"r²SCAN": 536.35, "HSE06": 536.32, "PBEsol": 536.35}}, "standard_deviation_of_those_atoms'_levels_in_r²SCAN_eV": {"Si": 0.25, "N": 0.28, "O": 0.31}, "electronic_permittivity_in_the_slab's_middle_in_r²SCAN": 3.3, "change_of_the_vacuum_level_from_the_clean_face's_in_r²SCAN_eV": 0.33}, "lines": [{"line": "O 1s", "atom": "O1", "which_is": "O in Hhfac, bonded to C, and to Si of the surface", "atoms_like_it_with_itself": 1, "bond_lengths_ang": {"C": [1.32], "surface Si": [1.81]}, "height_over_the_clean_face's_outermost_heavy_atom_ang": -0.6, "binding_energy_eV": {"r²SCAN": 537.29, "HSE06": 537.24, "PBEsol": 537.25}, "shifts": [{"from": "the substrate's own line", "eV": {"r²SCAN": 0.93, "HSE06": 0.92, "PBEsol": 0.91}, "initial-state_part_in_r²SCAN_eV": 0.81, "final-state_part_in_r²SCAN_eV": 0.12}, {"from": "free Hhfac's O bonded to C", "eV": {"r²SCAN": -1.62, "HSE06": -1.67, "PBEsol": -1.69}, "initial-state_part_in_r²SCAN_eV": -0.71, "final-state_part_in_r²SCAN_eV": -0.91}], "in_r²SCAN": {"bader_charge_without_and_with_the_hole_e": [-1.34, -0.78], "species'_gain_of_bader_electrons_with_the_hole": 0.14, "correction_for_the_hole's_images_already_included_eV": 2.82}}, {"line": "C 1s", "atom": "C2", "which_is": "C in Hhfac, bonded to O and 2 C, and to N of the surface", "atoms_like_it_with_itself": 1, "bond_lengths_ang": {"O": [1.38], "C": [1.48, 1.55], "surface N": [1.52]}, "height_over_the_clean_face's_outermost_heavy_atom_ang": 0.5, "binding_energy_eV": {"r²SCAN": 293.56, "HSE06": 293.76, "PBEsol": 293.43}, "shifts": [{"from": "free Hhfac's C bonded to O and 2 C (the one at 294.33 eV in r²SCAN, 1.31, 1.36 and 1.52 Å from its heavy neighbours)", "eV": {"r²SCAN": -0.77, "HSE06": -0.73, "PBEsol": -0.84}, "initial-state_part_in_r²SCAN_eV": 0.03, "final-state_part_in_r²SCAN_eV": -0.8}], "in_r²SCAN": {"bader_charge_without_and_with_the_hole_e": [0.89, -0.21], "species'_gain_of_bader_electrons_with_the_hole": 0.55, "correction_for_the_hole's_images_already_included_eV": 2.89}}, {"line": "F 1s", "atom": "F3", "which_is": "F in Hhfac, bonded to C", "atoms_like_it_with_itself": 6, "bond_lengths_ang": {"C": [1.34]}, "height_over_the_clean_face's_outermost_heavy_atom_ang": 2.6, "binding_energy_eV": {"r²SCAN": 693.22, "HSE06": 693.28, "PBEsol": 693.13}, "shifts": [{"from": "free Hhfac's F bonded to C (the mean of 6 such atoms, at 694.49 eV in r²SCAN, which lie from 694.41 to 694.63)", "eV": {"r²SCAN": -1.27, "HSE06": -1.26, "PBEsol": -1.31}, "initial-state_part_in_r²SCAN_eV": -0.56, "final-state_part_in_r²SCAN_eV": -0.71}], "in_r²SCAN": {"bader_charge_without_and_with_the_hole_e": [-0.66, 0.07], "species'_gain_of_bader_electrons_with_the_hole": 0.11, "range_of_the_like_atoms'_initial-state_shifts_from_this_one_eV": [-0.08, 0.14], "correction_for_the_hole's_images_already_included_eV": 3.15}}, {"line": "O 1s", "atom": "O4", "which_is": "O in Hhfac, bonded to H and C", "atoms_like_it_with_itself": 1, "bond_lengths_ang": {"H": [0.98], "C": [1.38]}, "hydrogen_bonds": ["donated to O, 1.75 Å from the H"], "height_over_the_clean_face's_outermost_heavy_atom_ang": -0.2, "binding_energy_eV": {"r²SCAN": 537.79, "HSE06": 537.82, "PBEsol": 537.69}, "shifts": [{"from": "the substrate's own line", "eV": {"r²SCAN": 1.44, "HSE06": 1.5, "PBEsol": 1.34}, "initial-state_part_in_r²SCAN_eV": 0.8, "final-state_part_in_r²SCAN_eV": 0.64}, {"from": "free Hhfac's O bonded to H and C", "eV": {"r²SCAN": -2.64, "HSE06": -2.59, "PBEsol": -2.71}, "initial-state_part_in_r²SCAN_eV": -1.73, "final-state_part_in_r²SCAN_eV": -0.91}], "in_r²SCAN": {"bader_charge_without_and_with_the_hole_e": [-1.2, null], "species'_gain_of_bader_electrons_with_the_hole": 0.22, "correction_for_the_hole's_images_already_included_eV": 2.82}}, {"line": "C 1s", "atom": "C5", "which_is": "C in Hhfac, bonded to O and 2 C", "atoms_like_it_with_itself": 1, "bond_lengths_ang": {"O": [1.32], "C": [1.34, 1.51]}, "height_over_the_clean_face's_outermost_heavy_atom_ang": 0.6, "binding_energy_eV": {"r²SCAN": 292.06, "HSE06": 292.23, "PBEsol": 291.94}, "shifts": [{"from": "free Hhfac's C bonded to O and 2 C (the one at 294.47 eV in r²SCAN, 1.23, 1.43 and 1.54 Å from its heavy neighbours)", "eV": {"r²SCAN": -2.4, "HSE06": -2.5, "PBEsol": -2.42}, "initial-state_part_in_r²SCAN_eV": -1.29, "final-state_part_in_r²SCAN_eV": -1.11}], "in_r²SCAN": {"bader_charge_without_and_with_the_hole_e": [0.53, -0.49], "species'_gain_of_bader_electrons_with_the_hole": 0.18, "correction_for_the_hole's_images_already_included_eV": 2.94}}, {"line": "C 1s", "atom": "C6", "which_is": "C in Hhfac, bonded to 3 F and C", "atoms_like_it_with_itself": 2, "bond_lengths_ang": {"F": [1.34, 1.34, 1.35], "C": [1.51]}, "height_over_the_clean_face's_outermost_heavy_atom_ang": 1.4, "binding_energy_eV": {"r²SCAN": 297.36, "HSE06": 297.64, "PBEsol": 297.09}, "shifts": [{"from": "free Hhfac's C bonded to 3 F and C (the one at 298.76 eV in r²SCAN, 1.32, 1.34, 1.35 and 1.54 Å from its heavy neighbours)", "eV": {"r²SCAN": -1.4, "HSE06": -1.41, "PBEsol": -1.46}, "initial-state_part_in_r²SCAN_eV": -0.51, "final-state_part_in_r²SCAN_eV": -0.89}], "in_r²SCAN": {"bader_charge_without_and_with_the_hole_e": [1.81, 0.85], "species'_gain_of_bader_electrons_with_the_hole": 0.13, "range_of_the_like_atoms'_initial-state_shifts_from_this_one_eV": [0.0, 0.1], "correction_for_the_hole's_images_already_included_eV": 3.02}}, {"line": "C 1s", "atom": "C7", "which_is": "C in Hhfac, bonded to H and 2 C", "atoms_like_it_with_itself": 1, "bond_lengths_ang": {"H": [1.08], "C": [1.34, 1.48]}, "height_over_the_clean_face's_outermost_heavy_atom_ang": 1.2, "binding_energy_eV": {"r²SCAN": 289.66, "HSE06": 289.75, "PBEsol": 289.63}, "shifts": [{"from": "free Hhfac's C bonded to H and 2 C", "eV": {"r²SCAN": -2.13, "HSE06": -2.09, "PBEsol": -2.18}, "initial-state_part_in_r²SCAN_eV": -0.97, "final-state_part_in_r²SCAN_eV": -1.16}], "in_r²SCAN": {"bader_charge_without_and_with_the_hole_e": [0.12, -1.23], "species'_gain_of_bader_electrons_with_the_hole": 0.19, "correction_for_the_hole's_images_already_included_eV": 2.94}}, {"line": "Si 2p3/2", "atom": "Si8", "which_is": "surface Si bonded to O and 3 N, and to O of the species", "atoms_like_it_with_itself": 1, "bond_lengths_ang": {"O": [1.64], "N": [1.77, 1.93, 1.93], "species O": [1.81]}, "height_over_the_clean_face's_outermost_heavy_atom_ang": -1.9, "binding_energy_eV": {"r²SCAN": 107.81, "HSE06": 107.9, "PBEsol": 107.54}, "shifts": [{"from": "the substrate's own line", "eV": {"r²SCAN": 1.15, "HSE06": 1.2, "PBEsol": 1.08}, "initial-state_part_in_r²SCAN_eV": 1.31, "final-state_part_in_r²SCAN_eV": -0.16}], "in_r²SCAN": {"bader_charge_without_and_with_the_hole_e": [3.13, 3.02], "correction_for_the_hole's_images_already_included_eV": 2.63}}, {"line": "N 1s", "atom": "N9", "which_is": "surface N bonded to 2 H and Si, and to C of the species", "atoms_like_it_with_itself": 1, "bond_lengths_ang": {"H": [1.03, 1.04], "Si": [1.93], "species C": [1.52]}, "hydrogen_bonds": ["donated to N, 1.97 Å from the H"], "height_over_the_clean_face's_outermost_heavy_atom_ang": -0.5, "binding_energy_eV": {"r²SCAN": 405.72, "HSE06": 405.86, "PBEsol": 405.59}, "shifts": [{"from": "the substrate's own line", "eV": {"r²SCAN": 3.52, "HSE06": 3.6, "PBEsol": 3.3}, "initial-state_part_in_r²SCAN_eV": 3.09, "final-state_part_in_r²SCAN_eV": 0.43}], "in_r²SCAN": {"bader_charge_without_and_with_the_hole_e": [-1.38, -1.38], "correction_for_the_hole's_images_already_included_eV": 2.77}}], "agreement_of_the_functionals": {"shifts_whose_sign_they_agree_on": 11, "shifts_whose_sign_they_disagree_on": 0, "their_mean_span": "0.11 eV, or 6% of the shifts' mean size"}, "clean_face's_top_atoms'_binding_energies_in_r²SCAN_eV": ["O bonded to H and Si, 1.0 Å deep: 537.09", "O bonded to H and Si, 0.4 Å deep: 537.96", "N bonded to H and 2 Si, 1.9 Å deep: 402.54", "N bonded to H and 2 Si, 1.5 Å deep: 403.23", "Si bonded to O and 3 N, 3.4 Å deep: 106.54", "Si bonded to O and 3 N, 2.1 Å deep: 107.15", "N bonded to 2 H and Si, 0.0 Å deep: 403.89", "Si bonded to 4 N, 2.6 Å deep: 106.60", "Si bonded to 4 N, 3.4 Å deep: 106.84", "Si bonded to 3 O and N, 1.8 Å deep: 107.29", "N bonded to 3 Si, 2.8 Å deep: 402.23", "O bonded to 2 Si, 2.8 Å deep: 536.64"], "structure": {"about": "In Å, with z along the outward normal. The atoms with lines are numbered, and the rest of the species and the slab's nearest atoms follow.", "cell_ang": [[10.922, 0.0, 0.0], [0.068, 10.791, 0.0], [0.0, 0.0, 24.0]], "atoms": ["O1 0.00 0.00 0.00", "C2 2.61 0.62 1.07", "F3 -0.93 1.08 3.23", "O4 3.05 1.75 0.41", "C5 0.18 0.45 1.23", "C6 -1.10 0.53 2.02", "C7 1.34 0.76 1.81", "Si8 1.20 -0.20 -1.35", "N9 2.50 -0.49 0.04", "C 3.74 0.22 2.06", "F 3.50 -1.00 2.56", "F 3.79 1.09 3.08", "F 4.94 0.20 1.48", "F -2.03 1.26 1.37", "F -1.61 -0.70 2.21", "H 1.37 1.15 2.82", "H 2.28 2.33 0.17", "H 2.24 -1.37 0.51", "H 3.44 -0.59 -0.37", "O 0.55 -1.66 -1.76", "O 1.00 3.30 -0.50", "N 0.54 1.23 -2.16", "N 2.61 -0.10 -2.65", "H -0.28 -2.25 1.12", "H 1.00 4.25 -0.34", "H 6.78 1.64 0.27", "Si 1.68 1.13 -3.41", "H -2.11 2.21 -1.07", "O 5.19 3.31 -0.56", "H 7.99 -1.84 -0.04", "H 4.48 3.85 -0.91", "N 6.90 1.40 -0.70", "O 7.31 -1.19 0.20", "N 5.16 -0.71 -1.34", "Si 0.06 2.85 -1.80", "H 5.03 -1.70 -1.15", "N 0.07 -3.00 0.53", "Si -0.29 -2.92 -1.14", "Si 6.80 -0.26 -1.02", "Si 4.36 -0.17 -2.77", "N -1.60 2.96 -1.52"]}, "run_times": ["the ground state of a slab in VASP, in PBEsol and then r²SCAN and then HSE06, with its answer to a field (130 atoms): 938 s on 16 vCPUs (Intel Xeon).", "a core hole of a slab in VASP, in PBEsol and then r²SCAN and then HSE06, 9 runs (130 atoms): 560 to 954 s each on 16 vCPUs (AMD EPYC, Intel Xeon)."]}